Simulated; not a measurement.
{"step": "Si3H8* → SiH3SiH2* + SiH3*", "covered_by": "I*, 10 in the cell, or 6.5 a nm²", "face": "TaSi₂(10-12)", "about": "Part of a network of reactions for the thermal atomic layer deposition of TaSi2 on itself. The slab was cut from the crystal at rev-vdW-DF2's lattice (a = 4.800, c = 6.586 Å), and is 7.6 Å thick, with its lowest 52% of atoms held and Si outermost. In rev-vdW-DF2 it had the lowest surface energy of 24 endings of 6 low-index faces that aren't polar, each in its smallest cell, at chemical potentials midway between those of the film's equilibria with its two neighbouring solids. In rev-vdW-DF2's tests of this slab with Cl, CO and an adatom, a finer k-mesh than the energies' moved an energy of adsorption by up to 0.009 eV (0.6%), a wider cell (where the site was the same) by 0.01 eV (0.7%), and more held layers by 0.06 eV (3.8%), where the percentages are of those energies' mean size.", "method": "Plane-wave PAW DFT in our DFT code. rev-vdW-DF2 made the structures and vibrations, from starts that learned potentials proposed, and r²SCAN+rVV10, optB88-vdW and RPBE are single points on those structures. optB88-vdW is close kin to rev-vdW-DF2, so their agreement shows little. RPBE has no dispersion, so it binds large fragments too weakly, to the slab and to each other. A star marks what is adsorbed. Energies are electronic, with no zero-point energy unless they say so. PET-MAD ran with D3 dispersion. The slab is Ta27Si60, with its lowest 45 atoms held, in a cell of 1.53 nm² by 27.5 Å, with a dipole correction. Its k-mesh is 2×2 shifted for structures and 3×3 shifted for energies, which are extrapolated from a Gaussian smearing of 0.2 eV. Each energy had a search for lower electronic states. rev-vdW-DF2's also tested for a magnet, and the other methods have spin only where it found one. In a bond or a structure the slab's atoms are marked (s) and the layer's (l), and z is from the slab's highest atom under the layer alone. Atoms count as bonded within 1.22 times the sum of their covalent radii plus 0.1 Å, and hollows of different stacking aren't told apart. Wavenumbers are with the slab held still, so by the reduced mass the stretch of a bond to one of its atoms is too low, by up to about half where that atom is much the lighter. The layer is held still too, so the stretch of a heavy atom's bond to one of its light atoms can be several times too low. The layer's copies are spectators, and whatever the equation names is added to them. Every structure has that same count, which stay whole on the slab but are arranged anew, and its energy is taken against the layer alone, as its own search arranged it, which needn't be the lowest way. What is added can squeeze the spectators into the rest of a small cell, which can cost more than on a wide face at this coverage. Only a metal atom that is added, bare or in a complex, may bond to spectators, and not if one of its ligands is their like. Any other bond to one counts as another species, and so as another step. Whether such a layer would form, or last at a process's temperature, isn't tested here. Each reactant and product is at its lowest found, in a cell of its own with the whole layer. But Si3H8* was sought by landing the free molecule, so a lower form may lie behind a barrier. A path may pass through such a form, and the values still count from the given one.", "the_layer_alone_in_rev-vdW-DF2": {"copies_by_their_bonds": {"I to 1 Si and 1 Ta": 5, "I to 1 Si": 4, "I to 1 Ta": 1}, "it_rebuilds_the_face": "It moves atoms of the slab by up to about 0.8 Å."}, "search": "The learned potential PET-MAD began 36 scans and 80 guesses with the bonds half made, tried tops in 64 further arrangements of the spectators, and refined the lowest.", "known_errors": ["Against 15 barriers of small molecules on Ru, Rh, Ir and NiAl, derived from measurements (three are those of functionals that match molecular beams, one of them RPBE), the mean absolute error was 0.41 eV (46% of the mean size) in rev-vdW-DF2, 0.50 (55%) in r²SCAN+rVV10, 0.35 (39%) in optB88-vdW and 0.16 (18%) in RPBE. On average rev-vdW-DF2 put the 7 from the gas 0.56 eV (77%) too low, the 5 splittings on the surface 0.29 eV (31%) too low and the 3 recombinations 0.28 eV (22%) too high. In rev-vdW-DF2, 29 differences between them of over 0.2 eV (0.87 on average) were 58% off, and 86% had the right sign. So rev-vdW-DF2 missed our pass mark (0.2 eV and 25%, with differences under 50% off and 85% right in sign). RPBE met it. Trends between faces are barely tested. No measured case had a halogen, a precursor or a large ligand, or was on Mo or a silicide.", "That check is of clean faces. Among spectators only two values were checked, water's binding among O on Ru and CO's barrier to burning among O on Rh (with 0.44 of a layer, against the measured 0.5), and the mean absolute error was 0.18 eV (20% of the mean size) in rev-vdW-DF2, 0.33 (37%) in r²SCAN+rVV10, 0.18 (21%) in optB88-vdW and 0.27 (30%) in RPBE. These are too few for a pass.", "A lower arrangement may exist. A fragment that is no step's reactant has seldom had such a start.", "Of 161 random states and tops on covered faces, a search twice as long from another seed found one lower by over 0.1 eV for 29 (18%), by 1.12 eV at most, and only a higher one for 25. It found one for 1 of the 2 that had none.", "In 14 random cases with no spin in the narrower cells, VASP's r²SCAN+rVV10 gave the saddles' heights over their two ends within 0.008 eV of this program's on average (1.0% of their mean size), and 0.04 eV at worst."], "outcome": "Its barrier is unknown, which doesn't show that the step is slow. The search with the potential found no path from these reactants to these products. That may mean that the layer leaves it no room or reacts with it, or only that the search failed.", "reaction_energy_eV": {"covered": {"rev-vdW-DF2": 1.46, "r²SCAN+rVV10": 1.57, "optB88-vdW": 1.84, "RPBE": 2.75, "range": "1.29 eV, 68% of their mean size (0.38 eV without RPBE)", "signs": "agree"}, "clean": {"rev-vdW-DF2": -1.3, "r²SCAN+rVV10": -1.5, "optB88-vdW": -1.01, "RPBE": -0.95}}, "notes": ["Si3H8* is bound differently on the clean face (Si to 1 Si and 2 Ta; H to 1 Ta (×2)), so the two faces' values are of unlike states."], "doubts": ["Some of these results are doubtful; see the notes after them."], "notes_on_the_results": {"doubts": ["Si3H8*, with the layer, moves an atom of the slab by about 0.88 Å, so it doesn't simply lie on the face as that was cut.", "In rev-vdW-DF2 1 of 7 starts of Si3H8* didn't stay as they were. The lowest of those bonded to a spectator, or changed or pushed off one, 1.16 eV above the given state.", "On PET-MAD 12 of 56 starts of Si3H8* broke up, so it may split where it reaches the slab, as most of those starts put it in a ready hole in the layer. Its state is only the lowest that stayed whole.", "In rev-vdW-DF2 3 of 4 starts of Si3H8* on the clean face didn't stay as they were. The lowest of those became SiH3SiH2* + SiH2* + H*, 0.81 eV below the given state, which may be short-lived.", "On PET-MAD 12 of 48 starts of Si3H8* on the clean face broke up, so it may split as it lands. Its state is only the lowest that stayed whole.", "SiH3SiH2*, with the layer, moves an atom of the slab by about 0.81 Å, so it doesn't simply lie on the face as that was cut.", "In rev-vdW-DF2 2 of 6 starts of SiH3SiH2* didn't stay as they were. The lowest of those bonded to a spectator, or changed or pushed off one, 0.11 eV below the given state, which may be short-lived.", "SiH3*, with the layer, moves an atom of the slab by about 1.07 Å, so it doesn't simply lie on the face as that was cut.", "In rev-vdW-DF2 1 of 5 starts of SiH3* didn't stay as they were. The lowest of those bonded to a spectator, or changed or pushed off one, 0.12 eV above the given state."]}, "run_times": ["a search for a fragment's layers with the learned potential PET-MAD (103 atoms): 1,424 s on 16 vCPUs (AMD EPYC).", "anneals by molecular dynamics, and relaxations with a learned potential, and not DFT (97 atoms): 120 s on one shared H100.", "relaxations with a learned potential, and not DFT (97 atoms): 1 s on one shared H100.", "rev-vdW-DF2 relaxation of a slab in our DFT code, 4 runs (97 atoms): 125 to 141 s each on 16 vCPUs (AMD EPYC).", "rev-vdW-DF2 single point on a slab in our DFT code, with a search for lower electronic states (97 atoms): 442 s on 16 vCPUs (AMD EPYC).", "a search for a fragment's poses with the learned potential PET-MAD (98 atoms): 548 s on 16 vCPUs (AMD EPYC).", "a search for a step's saddles with the learned potential PET-MAD, 2 runs (98 to 108 atoms): 1,046 to 1,975 s each on 16 vCPUs (AMD EPYC, Intel Xeon).", "a search for a fragment's poses among spectators with the learned potential PET-MAD (108 atoms): 962 s on 16 vCPUs (AMD EPYC)."]}